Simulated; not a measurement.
{"formula": "La2Ir4AgGe3", "space_group": "P-4m2", "property": "Bader charges", "method": {"name": "r²SCAN, with Bader's analysis of the density", "program": "our DFT code", "known_error": "In our tests on over 100 crystals, our DFT code's and VASP's mean charges of an element differed by 0.01 e in the median, and by about 0.3 e at most, in perchlorates, where our DFT code's match a calculation with all the electrons."}, "notes": ["Sites are numbered by element in the order of the structure's list, and are given only where an element's atoms differ by 0.05 e or more.", "A Bader charge is not an oxidation state: in a salt it's usually smaller, and in an alloy it also counts how the atoms share the space.", "Our own script averages the atoms' charges, and gives any maximum of the density on a bond between two like atoms of a non-metal or metalloid to those atoms.", "Electrons between the atoms, as in an electride, count as an atom's unless the density has a maximum there.", "The values leave out spin–orbit coupling."], "values": {"mean_charges_e": {"La": 1.66, "Ir": -1.0, "Ag": -0.08, "Ge": 0.26}, "charges_of_unlike_sites_e": {"Ir1": -0.85, "Ir2": -0.85, "Ir3": -1.15, "Ge1": 0.13, "Ge2": 0.32}, "mean_basin_volumes_Å3": {"La": 20.2, "Ir": 22.1, "Ag": 17.0, "Ge": 15.0}}, "structure": {"cell": {"a": 4.228, "c": 10.66}, "sites": [["La", "2g", 0, 0.5, 0.2519], ["Ir", "1a", 0, 0, 0], ["Ir", "1b", 0.5, 0.5, 0], ["Ir", "2g", 0, 0.5, 0.6481], ["Ag", "1c", 0.5, 0.5, 0.5], ["Ge", "1d", 0, 0, 0.5], ["Ge", "2g", 0, 0.5, 0.8767]], "relaxed_in": "r²SCAN", "starting_structure": "a calculated one from the Alexandria database"}, "ground_state": {"method": "r²SCAN", "program": "our DFT code", "energy_above_hull_meV_per_atom": 88, "magnetic_order": "none"}, "run_times": {"this_property": ["Our DFT code, r²SCAN single point with Bader charges (10 atoms, 432 k-points): 53 s on 4 vCPUs (Intel Xeon)."]}}